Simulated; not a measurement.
{"formula": "CeAuBr6", "space_group": "C2/m", "property": "a calculation that gave no result", "of": {"calculation": "magnetocrystalline anisotropy", "settings": {"functional": "r2SCAN", "self-consistent": false}}, "method": {"name": "magnetocrystalline anisotropy, for the crystal as relaxed in r²SCAN+rVV10", "program": "dft"}, "notes": ["The remaining notes are on the crystal's structure and ground state.", "r²SCAN leaves the 4f electron of trivalent Ce at the Fermi level, which can make an insulator a metal. A partly filled 4f shell has several states in r²SCAN, and a calculation can end in one that is up to 0.1 eV per atom above the lowest.", "Without a U, the gap in r²SCAN+rVV10 of a compound with moments on an open d shell can be several times too narrow.", "r²SCAN+rVV10 can choose the wrong magnetic order, or give one to a crystal that really has none."], "caution": "The crystal's structure or ground state is in some doubt; see the notes after the results.", "structure": {"cell": {"a": 6.876, "b": 11.236, "c": 6.899, "beta": 99.72}, "sites": [["Ce", "2a", 0, 0, 0], ["Au", "2c", 0, 0, 0.5], ["Br", "4i", 0.3567, 0, 0.2379], ["Br", "8j", 0.1414, 0.1657, 0.7417]], "relaxed_in": "r²SCAN+rVV10", "starting_structure": "a calculated one from the Alexandria database"}, "ground_state": {"method": "r²SCAN+rVV10", "program": "dft", "energy_above_hull_meV_per_atom": 90, "magnetic_order": "antiferromagnetic"}, "notes_on_the_results": {"notes": ["The anisotropy is not settled, since second variation couldn't be solved, and self-consistent runs alone aren't made for an order of so low a symmetry. The finest k-mesh has 32 points, with a smearing of 0.05 eV.", "The remaining notes are on the crystal's structure and ground state.", "Its Ce comes out tetravalent, with no moment, which is doubtful in a compound without N, O, F or Cl: in our tests Ce was trivalent in all 30 such compounds that had a gap and a measured structure, though most of their formulas ask for that. So the real crystal, if it exists, may have moments on Ce, and then a narrower gap or none, whatever the method's usual error."]}, "run_times": {"this_calculation": ["r²SCAN single point with force-theorem magnetic anisotropy, stopped by an error (16 atoms, 32 k-points, spin-polarised): 41 s on 16 vCPUs (AMD EPYC).", "r²SCAN single point (16 atoms, 32 k-points, spin-polarised): 45 s on 16 vCPUs (Intel Xeon).", "pymatgen, Ewald sums of magnetic dipoles: 1 s on 4 vCPUs (AMD EPYC).", "Together these used 23 vCPU-minutes."]}}